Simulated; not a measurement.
{"formula": "CaLa2Mg3", "space_group": "P4/mmm", "property": "plasma frequency and Fermi velocity", "method": {"name": "r²SCAN", "program": "The DFT code and BoltzTraP2 26.3.1", "known_error": "In our tests on 28 metals, its plasma frequencies missed the measured ones by 13% in the median and were mostly too high, most of all in the magnets Fe and FeSn, at 1.7 and 2.6 times the measured."}, "notes": ["BoltzTraP2 interpolated the bands from 270 irreducible k-points. The sums over the Fermi surface are at 300 K, without spin–orbit coupling. The plasma frequency is Drude's, unscreened. All electrons are taken to have one mean free path λ, which isn't calculated. Correlations that make electrons heavier are left out."], "values": {"plasma_frequency_eV": 2.72, "rms_fermi_velocity_1e5_m_per_s": 3.54, "resistivity_times_mean_free_path_1e-16_ohm_m2": 25.2, "lowest_plasma_frequency_eV": 2.71, "highest_plasma_frequency_eV": 2.74, "resistivity_times_mean_free_path_along_best_axis_1e-16_ohm_m2": 24.7, "resistivity_times_mean_free_path_along_worst_axis_1e-16_ohm_m2": 26.2}, "structure": {"cell": {"a": 3.988, "c": 11.915}, "sites": [["Ca", "1a", 0, 0, 0], ["La", "2g", 0, 0, 0.3376], ["Mg", "1d", 0.5, 0.5, 0.5], ["Mg", "2h", 0.5, 0.5, 0.1674]], "relaxed_in": "r²SCAN", "starting_structure": "a calculated one from the Alexandria database"}, "ground_state": {"method": "r²SCAN", "program": "dft", "energy_above_hull_meV_per_atom": 14, "magnetic_order": "none"}, "notes_on_the_results": {"notes": ["The plasma frequency is 2.71 eV in the ab plane and 2.74 along c, with a root mean square of 2.72. On their own k-mesh, these sums have 0.72 states per eV and atom at the Fermi level.", "The resistivity times λ is 24.7 × 10⁻¹⁶ Ω m² in the ab plane and 26.2 along c, with a harmonic mean of 25.2."]}, "run_times": {"this_property": ["r²SCAN single point with band energies, 2 runs (6 atoms, 256 k-points): 14 s (bands at 50 k-points) and 16 s (bands at 126 k-points) on 4 vCPUs (AMD EPYC).", "r²SCAN single point with band energies, 3 runs (6 atoms, 256 k-points): from 7 s to 13 s (both of those: bands at 320 k-points) on 16 vCPUs, summing to 30 s.", "BoltzTraP2, band interpolation and Boltzmann transport, 3 runs (6 atoms, 6 bands): from 3 s (50 irreducible k-points) to 4 s (270 irreducible k-points) on 4 vCPUs (AMD EPYC), summing to 10 s.", "Together these used 11 vCPU-minutes."]}}